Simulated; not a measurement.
{"formula": "BaMg2Zn", "space_group": "Cmcm", "property": "plasma frequency and Fermi velocity", "method": {"name": "r²SCAN", "program": "The DFT code and BoltzTraP2 26.3.1", "known_error": "In our tests on 28 metals, its plasma frequencies missed the measured ones by 13% in the median and were mostly too high, most of all in the magnets Fe and FeSn, at 1.7 and 2.6 times the measured."}, "notes": ["BoltzTraP2 interpolated the bands from 2739 irreducible k-points. The sums over the Fermi surface are at 300 K, without spin–orbit coupling. The plasma frequency is Drude's, unscreened. All electrons are taken to have one mean free path λ, which isn't calculated. Correlations that make electrons heavier are left out."], "structure": {"cell": {"a": 4.611, "b": 12.392, "c": 8.292}, "sites": [["Ba", "4c", 0, 0.0409, 0.25], ["Mg", "8f", 0, 0.3234, 0.0625], ["Zn", "4c", 0, 0.7637, 0.25]], "relaxed_in": "r²SCAN", "starting_structure": "a calculated one from the Open Quantum Materials Database"}, "values": {"plasma_frequency_eV": 3.49, "rms_fermi_velocity_1e5_m_per_s": 4.73, "resistivity_times_mean_free_path_1e-16_ohm_m2": 21.1, "lowest_plasma_frequency_eV": 2.8, "highest_plasma_frequency_eV": 4.2, "resistivity_times_mean_free_path_along_best_axis_1e-16_ohm_m2": 15.9, "resistivity_times_mean_free_path_along_worst_axis_1e-16_ohm_m2": 27.1}, "ground_state": {"method": "r²SCAN", "program": "dft", "energy_above_hull_meV_per_atom": 4, "magnetic_order": "none"}, "notes_on_the_results": {"notes": ["The plasma frequency is 4.20 eV along a, 3.33 along c and 2.80 along b, with a root mean square of 3.49. On their own k-mesh, these sums have 0.62 states per eV and atom at the Fermi level.", "The resistivity times λ is 15.9 × 10⁻¹⁶ Ω m² along a, 23.6 along c and 27.1 along b, with a harmonic mean of 21.1."]}, "run_times": {"this_property": ["r²SCAN single point with band energies (8 atoms, 240 k-points, bands at 70 k-points): 22 s on 4 vCPUs (AMD EPYC).", "r²SCAN single point with band energies, 8 runs (8 atoms, 240 k-points): from 7 s (bands at 168 k-points) to 38 s (bands at 2,739 k-points) on 16 vCPUs (AMD EPYC), summing to 2.2 min.", "BoltzTraP2, band interpolation and Boltzmann transport, 5 runs (8 atoms): from 4 s (6 bands, 168 irreducible k-points) to 56 s (6 bands, 2,739 irreducible k-points) on 4 vCPUs (AMD EPYC), summing to 85 s.", "Together these used 42 vCPU-minutes."]}}